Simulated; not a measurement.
{"material": "amorphous Ho₀.₇Ti₀.₃O₁.₂N₀.₃ on GaN", "family": "amorphous insulators on GaN and silicon carbide", "design": {"channel": "GaN", "host": "Ho", "guest": "Ti", "share": 0.3, "nitrogen": 0.2}, "what": "one periodic stack of amorphous Ho₀.₇Ti₀.₃O₁.₂N₀.₃ and GaN(0001), with two interfaces", "formula": "Ga120Ho30Ti13H18N134O59", "method": "Quenched from the melt with the learned potential PET-MAD, and partly relaxed in r²SCAN (our DFT code) with the channel's inner planes held. The barriers use this stack's line-up, HSE06 edges for the channel, and dielectric-dependent PBE0 edges for the vibrating glass. The channel is two mirrored halves, whose backs are capped with hydrogen and face each other across a gap.", "check_against_measurements": {"summary": "Barriers for holes were compared with 18 photoemission values from three groups, mostly of simple oxides on GaN. A change of insulator within one group's values was 0.63 eV off, against 1.03 eV for predicting no change, but among the metal oxides alone it was hardly better than predicting no change. Barriers for electrons failed the same check (1.6 eV off, no better than no change), and oxynitrides, the interface's own dipole and the other properties are unchecked.", "properties": {"barrier for holes": {"bar": "missed, with an error in a change of 0.63 eV, where 0.5 was allowed and predicting no change gives 1.03", "least_change_taken_as_resolved": "0.65 eV"}}, "failed": {"barrier for electrons": "an error in a change of 1.63 eV, against a bar of 0.50 and 1.60 for predicting no change"}}, "known_limit": "Against 12 measured cases on GaN and SiC, ten of this method's conduction edges were within about 0.8 eV, as often high as low. MgO's was about 3 eV too low, and that of an oxide of Al and Ti 1.5 eV too high. So a change in the barrier for electrons between insulators was no better than predicting none. Where our DFT code holds a lanthanide's 4f shell in the core, it uses pslibrary's PAW files with an added f projector. That projector was set by agreement with VASP, so a repeat in VASP isn't wholly independent.", "caveats": ["The learned potential treated Ho as Y. DFT has Ho with its 4f shell in the core, so the edges leave out any 4f levels.", "By our own rule, a cell is partly crystallised if its cations' strongest Bragg peak is over half a perfect crystal's. Glassy ones have 0.15 to 0.4 of it, and some lie between.", "The hybrid's gaps of these glasses can miss those of real films by about 2 eV either way. Silica's is 9.9 eV against a measured 8.9 (Afanas'ev and Stesmans, 2000), and MgO's barriers on GaN are 2.3 eV for holes and 0.1 for electrons, against a measured 1.2 and 2.8 (Supardan and colleagues, 2019)."], "quench_ps": 13.8, "partly_crystallised": false, "strongest_bragg_peak_of_the_cations": 0.273, "barriers_ev": {"electrons": 0.845, "holes": 0.288}, "r2scan_gap_at_one_k_point_ev": 1.894, "largest_force_left_ev_angstrom": 0.058, "structure_from_learned_potential": {"lattice_angstrom": [[9.567, 5.524, 0.0], [-9.567, 5.524, 0.0], [0.0, 0.0, 45.507]], "sites_fractional": [["Ga", 0.9952, 0.499, 0.6174], ["Ga", 0.1665, 0.8301, 0.6176], ["Ga", 0.0091, 0.0067, 0.6154], ["Ga", 0.1751, 0.3446, 0.6171], ["Ga", 0.3366, 0.6702, 0.6153], ["Ga", 0.3311, 0.1648, 0.6184], ["Ga", 0.5157, 0.498, 0.6176], ["Ga", 0.6582, 0.8276, 0.6146], ["Ga", 0.5012, 0.0057, 0.6151], ["Ga", 0.6685, 0.332, 0.6184], ["Ga", 0.8381, 0.6901, 0.6144], ["Ga", 0.831, 0.1594, 0.6157], ["N", 0.1649, 0.6619, 0.603], ["N", 0.3308, 0.9992, 0.6031], ["N", 0.1733, 0.1768, 0.6024], ["N", 0.3464, 0.5069, 0.6031], ["N", 0.4981, 0.838, 0.6013], ["N", 0.5006, 0.3255, 0.6028], ["N", 0.6655, 0.6683, 0.6003], ["N", 0.8328, 0.9933, 0.6022], ["N", 0.6694, 0.1694, 0.602], ["N", 0.8318, 0.5086, 0.6047], ["N", 0.0108, 0.8423, 0.601], ["N", 0.9997, 0.3335, 0.6038], ["Ga", 0.1663, 0.6661, 0.5597], ["Ga", 0.3324, 0.0001, 0.5599], ["Ga", 0.1684, 0.1685, 0.5597], ["Ga", 0.3357, 0.5008, 0.56], ["Ga", 0.4997, 0.8339, 0.5587], ["Ga", 0.4998, 0.3318, 0.56], ["Ga", 0.6658, 0.6663, 0.5584], ["Ga", 0.8334, 0.9988, 0.5593], ["Ga", 0.667, 0.1675, 0.5593], ["Ga", 0.8325, 0.5008, 0.5604], ["Ga", 0.0019, 0.8347, 0.5588], ["Ga", 0.0004, 0.3335, 0.5601], ["N", 0.0, 0.5, 0.5454], ["N", 0.1667, 0.8333, 0.5454], ["N", 0.0, 0.0, 0.5454], ["N", 0.1667, 0.3333, 0.5454], ["N", 0.3333, 0.6667, 0.5454], ["N", 0.3333, 0.1667, 0.5454], ["N", 0.5, 0.5, 0.5454], ["N", 0.6667, 0.8333, 0.5454], ["N", 0.5, 0.0, 0.5454], ["N", 0.6667, 0.3333, 0.5454], ["N", 0.8333, 0.6667, 0.5454], ["N", 0.8333, 0.1667, 0.5454], ["Ga", 0.0, 0.5, 0.5024], ["Ga", 0.1667, 0.8333, 0.5024], ["Ga", 0.0, 0.0, 0.5024], ["Ga", 0.1667, 0.3333, 0.5024], ["Ga", 0.3333, 0.6667, 0.5024], ["Ga", 0.3333, 0.1667, 0.5024], ["Ga", 0.5, 0.5, 0.5024], ["Ga", 0.6667, 0.8333, 0.5024], ["Ga", 0.5, 0.0, 0.5024], ["Ga", 0.6667, 0.3333, 0.5024], ["Ga", 0.8333, 0.6667, 0.5024], ["Ga", 0.8333, 0.1667, 0.5024], ["N", 0.1667, 0.6667, 0.4883], ["N", 0.3333, 1.0, 0.4883], ["N", 0.1667, 0.1667, 0.4883], ["N", 0.3333, 0.5, 0.4883], ["N", 0.5, 0.8333, 0.4883], ["N", 0.5, 0.3333, 0.4883], ["N", 0.6667, 0.6667, 0.4883], ["N", 0.8333, 1.0, 0.4883], ["N", 0.6667, 0.1667, 0.4883], ["N", 0.8333, 0.5, 0.4883], ["N", 0.0, 0.8333, 0.4883], ["N", 1.0, 0.3333, 0.4883], ["Ga", 0.1667, 0.6667, 0.4453], ["Ga", 0.3333, 1.0, 0.4453], ["Ga", 0.1667, 0.1667, 0.4453], ["Ga", 0.3333, 0.5, 0.4453], ["Ga", 0.5, 0.8333, 0.4453], ["Ga", 0.5, 0.3333, 0.4453], ["Ga", 0.6667, 0.6667, 0.4453], ["Ga", 0.8333, 1.0, 0.4453], ["Ga", 0.6667, 0.1667, 0.4453], ["Ga", 0.8333, 0.5, 0.4453], ["Ga", 0.0, 0.8333, 0.4453], ["Ga", 1.0, 0.3333, 0.4453], ["N", 0.0, 0.5, 0.4313], ["N", 0.1667, 0.8333, 0.4313], ["N", 0.0, 0.0, 0.4313], ["N", 0.1667, 0.3333, 0.4313], ["N", 0.3333, 0.6667, 0.4313], ["N", 0.3333, 0.1667, 0.4313], ["N", 0.5, 0.5, 0.4313], ["N", 0.6667, 0.8333, 0.4313], ["N", 0.5, 0.0, 0.4313], ["N", 0.6667, 0.3333, 0.4313], ["N", 0.8333, 0.6667, 0.4313], ["N", 0.8333, 0.1667, 0.4313], ["Ga", 0.0, 0.5, 0.3883], ["Ga", 0.1667, 0.8333, 0.3883], ["Ga", 0.0, 0.0, 0.3883], ["Ga", 0.1667, 0.3333, 0.3883], ["Ga", 0.3333, 0.6667, 0.3883], ["Ga", 0.3333, 0.1667, 0.3883], ["Ga", 0.5, 0.5, 0.3883], ["Ga", 0.6667, 0.8333, 0.3883], ["Ga", 0.5, 0.0, 0.3883], ["Ga", 0.6667, 0.3333, 0.3883], ["Ga", 0.8333, 0.6667, 0.3883], ["Ga", 0.8333, 0.1667, 0.3883], ["N", 0.1667, 0.6667, 0.3742], ["N", 0.3333, 1.0, 0.3742], ["N", 0.1667, 0.1667, 0.3742], ["N", 0.3333, 0.5, 0.3742], ["N", 0.5, 0.8333, 0.3742], ["N", 0.5, 0.3333, 0.3742], ["N", 0.6667, 0.6667, 0.3742], ["N", 0.8333, 1.0, 0.3742], ["N", 0.6667, 0.1667, 0.3742], ["N", 0.8333, 0.5, 0.3742], ["N", 0.0, 0.8333, 0.3742], ["N", 1.0, 0.3333, 0.3742], ["H", 0.3333, 1.0, 0.3518], ["H", 0.1667, 0.1667, 0.3518], ["H", 0.3333, 0.5, 0.3518], ["H", 0.5, 0.8333, 0.3518], ["H", 0.6667, 0.6667, 0.3518], ["H", 0.6667, 0.1667, 0.3518], ["H", 0.8333, 0.5, 0.3518], ["H", 0.0, 0.8333, 0.3518], ["H", 1.0, 0.3333, 0.3518], ["Ga", 0.0057, 0.4984, 0.0001], ["Ga", 0.1668, 0.8353, 0.9989], ["Ga", 0.9938, 0.0028, 0.9978], ["Ga", 0.1702, 0.3353, 0.9992], ["Ga", 0.3361, 0.6739, 0.0007], ["Ga", 0.33, 0.1625, 0.0012], ["Ga", 0.5001, 0.5016, 0.008], ["Ga", 0.6673, 0.8331, 0.9997], ["Ga", 0.5043, 0.0065, 0.998], ["Ga", 0.6704, 0.3396, 0.001], ["Ga", 0.8364, 0.6695, 0.0005], ["Ga", 0.8332, 0.1705, 0.9979], ["N", 0.1676, 0.6694, 0.0143], ["N", 0.335, 0.9981, 0.0142], ["N", 0.163, 0.1664, 0.0136], ["N", 0.3336, 0.5036, 0.0145], ["N", 0.5036, 0.8391, 0.0138], ["N", 0.4986, 0.333, 0.0143], ["N", 0.6687, 0.6671, 0.015], ["N", 0.8306, 0.0024, 0.0134], ["N", 0.6685, 0.1711, 0.0142], ["N", 0.8397, 0.504, 0.0141], ["N", 0.0016, 0.8405, 0.0131], ["N", 0.0027, 0.3317, 0.0137], ["Ga", 0.1664, 0.6674, 0.057], ["Ga", 0.3339, 0.9987, 0.0568], ["Ga", 0.1652, 0.1661, 0.0566], ["Ga", 0.3312, 0.5002, 0.058], ["Ga", 0.5009, 0.835, 0.0567], ["Ga", 0.4999, 0.3313, 0.058], ["Ga", 0.6689, 0.6688, 0.0582], ["Ga", 0.8337, 0.0011, 0.0564], ["Ga", 0.667, 0.1662, 0.0567], ["Ga", 0.8348, 0.5006, 0.057], ["Ga", 0.0013, 0.8355, 0.0564], ["Ga", 0.9997, 0.3325, 0.0567], ["N", 0.0, 0.5, 0.0711], ["N", 0.1667, 0.8333, 0.0711], ["N", 0.0, 0.0, 0.0711], ["N", 0.1667, 0.3333, 0.0711], ["N", 0.3333, 0.6667, 0.0711], ["N", 0.3333, 0.1667, 0.0711], ["N", 0.5, 0.5, 0.0711], ["N", 0.6667, 0.8333, 0.0711], ["N", 0.5, 0.0, 0.0711], ["N", 0.6667, 0.3333, 0.0711], ["N", 0.8333, 0.6667, 0.0711], ["N", 0.8333, 0.1667, 0.0711], ["Ga", 0.0, 0.5, 0.1141], ["Ga", 0.1667, 0.8333, 0.1141], ["Ga", 0.0, 0.0, 0.1141], ["Ga", 0.1667, 0.3333, 0.1141], ["Ga", 0.3333, 0.6667, 0.1141], ["Ga", 0.3333, 0.1667, 0.1141], ["Ga", 0.5, 0.5, 0.1141], ["Ga", 0.6667, 0.8333, 0.1141], ["Ga", 0.5, 0.0, 0.1141], ["Ga", 0.6667, 0.3333, 0.1141], ["Ga", 0.8333, 0.6667, 0.1141], ["Ga", 0.8333, 0.1667, 0.1141], ["N", 0.1667, 0.6667, 0.1282], ["N", 0.3333, 1.0, 0.1282], ["N", 0.1667, 0.1667, 0.1282], ["N", 0.3333, 0.5, 0.1282], ["N", 0.5, 0.8333, 0.1282], ["N", 0.5, 0.3333, 0.1282], ["N", 0.6667, 0.6667, 0.1282], ["N", 0.8333, 1.0, 0.1282], ["N", 0.6667, 0.1667, 0.1282], ["N", 0.8333, 0.5, 0.1282], ["N", 0.0, 0.8333, 0.1282], ["N", 1.0, 0.3333, 0.1282], ["Ga", 0.1667, 0.6667, 0.1712], ["Ga", 0.3333, 1.0, 0.1712], ["Ga", 0.1667, 0.1667, 0.1712], ["Ga", 0.3333, 0.5, 0.1712], ["Ga", 0.5, 0.8333, 0.1712], ["Ga", 0.5, 0.3333, 0.1712], ["Ga", 0.6667, 0.6667, 0.1712], ["Ga", 0.8333, 1.0, 0.1712], ["Ga", 0.6667, 0.1667, 0.1712], ["Ga", 0.8333, 0.5, 0.1712], ["Ga", 0.0, 0.8333, 0.1712], ["Ga", 1.0, 0.3333, 0.1712], ["N", 0.0, 0.5, 0.1853], ["N", 0.1667, 0.8333, 0.1853], ["N", 0.0, 0.0, 0.1853], ["N", 0.1667, 0.3333, 0.1853], ["N", 0.3333, 0.6667, 0.1853], ["N", 0.3333, 0.1667, 0.1853], ["N", 0.5, 0.5, 0.1853], ["N", 0.6667, 0.8333, 0.1853], ["N", 0.5, 0.0, 0.1853], ["N", 0.6667, 0.3333, 0.1853], ["N", 0.8333, 0.6667, 0.1853], ["N", 0.8333, 0.1667, 0.1853], ["Ga", 0.0, 0.5, 0.2283], ["Ga", 0.1667, 0.8333, 0.2283], ["Ga", 0.0, 0.0, 0.2283], ["Ga", 0.1667, 0.3333, 0.2283], ["Ga", 0.3333, 0.6667, 0.2283], ["Ga", 0.3333, 0.1667, 0.2283], ["Ga", 0.5, 0.5, 0.2283], ["Ga", 0.6667, 0.8333, 0.2283], ["Ga", 0.5, 0.0, 0.2283], ["Ga", 0.6667, 0.3333, 0.2283], ["Ga", 0.8333, 0.6667, 0.2283], ["Ga", 0.8333, 0.1667, 0.2283], ["N", 0.1667, 0.6667, 0.2424], ["N", 0.3333, 1.0, 0.2424], ["N", 0.1667, 0.1667, 0.2424], ["N", 0.3333, 0.5, 0.2424], ["N", 0.5, 0.8333, 0.2424], ["N", 0.5, 0.3333, 0.2424], ["N", 0.6667, 0.6667, 0.2424], ["N", 0.8333, 1.0, 0.2424], ["N", 0.6667, 0.1667, 0.2424], ["N", 0.8333, 0.5, 0.2424], ["N", 0.0, 0.8333, 0.2424], ["N", 1.0, 0.3333, 0.2424], ["H", 0.3333, 1.0, 0.2648], ["H", 0.1667, 0.1667, 0.2648], ["H", 0.3333, 0.5, 0.2648], ["H", 0.5, 0.8333, 0.2648], ["H", 0.6667, 0.6667, 0.2648], ["H", 0.6667, 0.1667, 0.2648], ["H", 0.8333, 0.5, 0.2648], ["H", 0.0, 0.8333, 0.2648], ["H", 1.0, 0.3333, 0.2648], ["Ho", 0.8532, 0.2837, 0.6854], ["Ti", 0.8624, 0.3798, 0.7546], ["Ti", 0.8454, 0.4857, 0.8156], ["O", 0.8036, 0.1184, 0.6548], ["Ho", 0.9751, 0.7481, 0.8622], ["O", 0.4904, 0.0013, 0.6567], ["Ti", 0.3625, 0.4875, 0.7393], ["Ho", 0.4588, 0.7586, 0.7996], ["Ho", 0.3885, 0.4305, 0.811], ["Ti", 0.6577, 0.5118, 0.752], ["O", 0.9672, 0.022, 0.9561], ["O", 0.562, 0.6512, 0.8171], ["O", 0.9646, 0.1773, 0.7021], ["O", 0.201, 0.815, 0.849], ["O", 0.1802, 0.9926, 0.7803], ["N", 0.2933, 0.6393, 0.8411], ["Ho", 0.5049, 0.2943, 0.6866], ["O", 0.2572, 0.5504, 0.7162], ["O", 0.9975, 0.5382, 0.8467], ["O", 0.6656, 0.8086, 0.9601], ["O", 0.1418, 0.6424, 0.9021], ["O", 0.3483, 0.6925, 0.6576], ["O", 0.4268, 0.121, 0.7198], ["N", 0.6448, 0.9075, 0.7683], ["Ti", 0.1061, 0.3703, 0.7871], ["O", 0.6432, 0.9283, 0.7063], ["Ho", 0.3554, 0.0038, 0.8128], ["O", 0.3889, 0.6597, 0.8995], ["Ho", 0.1658, 0.1671, 0.934], ["O", 0.8543, 0.8901, 0.7221], ["O", 0.0366, 0.4989, 0.9598], ["O", 0.1057, 0.7598, 0.7222], ["O", 0.2067, 0.3511, 0.9589], ["Ho", 0.7904, 0.5595, 0.6728], ["Ho", 0.422, 0.548, 0.6777], ["O", 0.8215, 0.0923, 0.8475], ["Ho", 0.5227, 0.8385, 0.9334], ["O", 0.9571, 0.7082, 0.811], ["Ho", 0.1554, 0.6323, 0.6844], ["O", 0.4413, 0.4186, 0.8587], ["O", 0.3492, 0.6785, 0.9605], ["Ho", 0.5357, 0.6483, 0.8674], ["N", 0.5186, 0.0276, 0.9557], ["Ho", 0.3163, 0.1837, 0.7522], ["O", 0.9708, 0.4934, 0.6592], ["O", 0.7869, 0.3023, 0.8299], ["O", 0.5243, 0.0939, 0.7811], ["Ho", 0.2479, 0.9567, 0.6922], ["O", 0.3042, 0.1354, 0.9622], ["O", 0.7838, 0.8076, 0.8571], ["Ho", 0.6565, 0.4358, 0.8833], ["Ho", 0.7937, 0.7703, 0.8096], ["Ho", 0.6014, 0.0661, 0.8709], ["N", 0.3517, 0.3506, 0.7121], ["Ho", 0.3242, 0.9904, 0.9326], ["O", 0.7612, 0.701, 0.7619], ["Ho", 0.9283, 0.1006, 0.7456], ["O", 0.8443, 0.7502, 0.6534], ["O", 0.156, 0.8015, 0.6576], ["N", 0.0063, 0.1898, 0.8982], ["N", 0.0605, 0.0234, 0.8431], ["O", 0.4748, 0.4127, 0.7672], ["Ho", 0.1781, 0.6395, 0.7519], ["O", 0.6917, 0.3241, 0.6599], ["Ho", 0.211, 0.517, 0.9328], ["Ho", 0.7107, 0.1014, 0.804], ["O", 0.8601, 0.6086, 0.8986], ["Ho", 0.2993, 0.1904, 0.861], ["O", 0.2936, 0.1305, 0.9045], ["Ti", 0.6733, 0.2059, 0.9425], ["O", 0.4602, 0.137, 0.8525], ["O", 0.9351, 0.9744, 0.7851], ["N", 0.1259, 0.3003, 0.8221], ["Ti", 0.1049, 0.1002, 0.806], ["O", 0.6093, 0.5856, 0.904], ["N", 0.8234, 0.187, 0.9559], ["O", 0.7411, 0.5328, 0.8402], ["O", 0.9767, 0.9076, 0.8985], ["O", 0.6751, 0.248, 0.9022], ["N", 0.2922, 0.5256, 0.7773], ["Ti", 0.6709, 0.8053, 0.7382], ["O", 0.9789, 0.4722, 0.7237], ["Ti", 0.9121, 0.9982, 0.8718], ["O", 0.03, 0.036, 0.6549], ["Ti", 0.1507, 0.6542, 0.8214], ["O", 0.2729, 0.7847, 0.7898], ["Ho", 0.828, 0.9423, 0.6753], ["O", 0.6904, 0.4704, 0.7152], ["N", 0.5333, 0.6324, 0.7261], ["Ho", 0.977, 0.3137, 0.8554], ["O", 0.4145, 0.9086, 0.8958], ["O", 0.1587, 0.8245, 0.9578], ["O", 0.7423, 0.2258, 0.7287], ["O", 0.3206, 0.1504, 0.66], ["O", 0.1388, 0.0401, 0.7208], ["Ho", 0.989, 0.636, 0.937], ["Ho", 0.0105, 0.8525, 0.7503], ["O", 0.3126, 0.2016, 0.8099], ["Ti", 0.4991, 0.8674, 0.676], ["N", 0.5626, 0.4889, 0.6574], ["Ho", 0.1601, 0.2082, 0.6844], ["O", 0.2086, 0.3884, 0.6569], ["O", 0.5292, 0.9389, 0.8298], ["O", 0.615, 0.8049, 0.6555], ["N", 0.0294, 0.506, 0.7881], ["O", 0.844, 0.6764, 0.9607], ["N", 0.7563, 0.4455, 0.775], ["N", 0.7288, 0.9515, 0.9049], ["O", 0.6739, 0.3501, 0.9606], ["Ho", 0.5486, 0.0275, 0.7375], ["O", 0.8969, 0.2425, 0.7744], ["Ho", 0.7826, 0.7632, 0.9252], ["Ti", 0.2882, 0.7346, 0.8769], ["Ti", 0.8694, 0.0873, 0.9292], ["O", 0.1399, 0.2371, 0.7647], ["O", 0.3735, 0.8471, 0.7064]]}, "structure_after_r2scan": {"lattice_angstrom": [[9.567, 5.524, 0.0], [-9.567, 5.524, 0.0], [0.0, 0.0, 45.507]], "sites_fractional": [["Ga", 0.9923, 0.4941, 0.6184], ["Ga", 0.1644, 0.8261, 0.6175], ["Ga", 0.0061, 0.0028, 0.6153], ["Ga", 0.1722, 0.3392, 0.6173], ["Ga", 0.334, 0.6659, 0.6158], ["Ga", 0.3288, 0.1606, 0.6185], ["Ga", 0.5141, 0.4946, 0.6185], ["Ga", 0.6561, 0.8246, 0.6143], ["Ga", 0.4986, 0.0011, 0.6158], ["Ga", 0.666, 0.3269, 0.619], ["Ga", 0.8364, 0.6856, 0.6157], ["Ga", 0.8292, 0.1561, 0.6166], ["N", 0.1623, 0.6574, 0.6032], ["N", 0.3293, 0.9956, 0.6032], ["N", 0.1712, 0.1725, 0.6024], ["N", 0.3438, 0.503, 0.6035], ["N", 0.495, 0.8342, 0.6014], ["N", 0.4991, 0.3222, 0.6032], ["N", 0.6646, 0.6649, 0.6008], ["N", 0.8305, 0.9909, 0.6022], ["N", 0.667, 0.1651, 0.6025], ["N", 0.8296, 0.5043, 0.6052], ["N", 0.0077, 0.8378, 0.6014], ["N", 0.9976, 0.33, 0.604], ["Ga", 0.1658, 0.6653, 0.56], ["Ga", 0.3324, 0.9998, 0.5601], ["Ga", 0.1682, 0.1681, 0.5597], ["Ga", 0.3356, 0.5005, 0.5603], ["Ga", 0.4992, 0.8337, 0.5589], ["Ga", 0.4997, 0.3314, 0.5603], ["Ga", 0.6659, 0.6658, 0.5589], ["Ga", 0.8331, 0.9988, 0.5595], ["Ga", 0.6666, 0.167, 0.5597], ["Ga", 0.8323, 0.5005, 0.5608], ["Ga", 0.0013, 0.834, 0.5591], ["Ga", 1.0, 0.3331, 0.5604], ["N", 0.0, 0.5, 0.5454], ["N", 0.1667, 0.8333, 0.5454], ["N", 0.0, 0.0, 0.5454], ["N", 0.1667, 0.3333, 0.5454], ["N", 0.3333, 0.6667, 0.5454], ["N", 0.3333, 0.1667, 0.5454], ["N", 0.5, 0.5, 0.5454], ["N", 0.6667, 0.8333, 0.5454], ["N", 0.5, 0.0, 0.5454], ["N", 0.6667, 0.3333, 0.5454], ["N", 0.8333, 0.6667, 0.5454], ["N", 0.8333, 0.1667, 0.5454], ["Ga", 0.0, 0.5, 0.5024], ["Ga", 0.1667, 0.8333, 0.5024], ["Ga", 0.0, 0.0, 0.5024], ["Ga", 0.1667, 0.3333, 0.5024], ["Ga", 0.3333, 0.6667, 0.5024], ["Ga", 0.3333, 0.1667, 0.5024], ["Ga", 0.5, 0.5, 0.5024], ["Ga", 0.6667, 0.8333, 0.5024], ["Ga", 0.5, 0.0, 0.5024], ["Ga", 0.6667, 0.3333, 0.5024], ["Ga", 0.8333, 0.6667, 0.5024], ["Ga", 0.8333, 0.1667, 0.5024], ["N", 0.1667, 0.6667, 0.4883], ["N", 0.3333, 1.0, 0.4883], ["N", 0.1667, 0.1667, 0.4883], ["N", 0.3333, 0.5, 0.4883], ["N", 0.5, 0.8333, 0.4883], ["N", 0.5, 0.3333, 0.4883], ["N", 0.6667, 0.6667, 0.4883], ["N", 0.8333, 1.0, 0.4883], ["N", 0.6667, 0.1667, 0.4883], ["N", 0.8333, 0.5, 0.4883], ["N", 0.0, 0.8333, 0.4883], ["N", 1.0, 0.3333, 0.4883], ["Ga", 0.1667, 0.6667, 0.4453], ["Ga", 0.3333, 1.0, 0.4453], ["Ga", 0.1667, 0.1667, 0.4453], ["Ga", 0.3333, 0.5, 0.4453], ["Ga", 0.5, 0.8333, 0.4453], ["Ga", 0.5, 0.3333, 0.4453], ["Ga", 0.6667, 0.6667, 0.4453], ["Ga", 0.8333, 1.0, 0.4453], ["Ga", 0.6667, 0.1667, 0.4453], ["Ga", 0.8333, 0.5, 0.4453], ["Ga", 0.0, 0.8333, 0.4453], ["Ga", 1.0, 0.3333, 0.4453], ["N", 0.0, 0.5, 0.4313], ["N", 0.1667, 0.8333, 0.4313], ["N", 0.0, 0.0, 0.4313], ["N", 0.1667, 0.3333, 0.4313], ["N", 0.3333, 0.6667, 0.4313], ["N", 0.3333, 0.1667, 0.4313], ["N", 0.5, 0.5, 0.4313], ["N", 0.6667, 0.8333, 0.4313], ["N", 0.5, 0.0, 0.4313], ["N", 0.6667, 0.3333, 0.4313], ["N", 0.8333, 0.6667, 0.4313], ["N", 0.8333, 0.1667, 0.4313], ["Ga", 0.0, 0.5, 0.3883], ["Ga", 0.1667, 0.8333, 0.3883], ["Ga", 0.0, 0.0, 0.3883], ["Ga", 0.1667, 0.3333, 0.3883], ["Ga", 0.3333, 0.6667, 0.3883], ["Ga", 0.3333, 0.1667, 0.3883], ["Ga", 0.5, 0.5, 0.3883], ["Ga", 0.6667, 0.8333, 0.3883], ["Ga", 0.5, 0.0, 0.3883], ["Ga", 0.6667, 0.3333, 0.3883], ["Ga", 0.8333, 0.6667, 0.3883], ["Ga", 0.8333, 0.1667, 0.3883], ["N", 0.1667, 0.6667, 0.3742], ["N", 0.3333, 1.0, 0.3742], ["N", 0.1667, 0.1667, 0.3742], ["N", 0.3333, 0.5, 0.3742], ["N", 0.5, 0.8333, 0.3742], ["N", 0.5, 0.3333, 0.3742], ["N", 0.6667, 0.6667, 0.3742], ["N", 0.8333, 1.0, 0.3742], ["N", 0.6667, 0.1667, 0.3742], ["N", 0.8333, 0.5, 0.3742], ["N", 0.0, 0.8333, 0.3742], ["N", 1.0, 0.3333, 0.3742], ["H", 0.3333, 1.0, 0.3518], ["H", 0.1667, 0.1667, 0.3518], ["H", 0.3333, 0.5, 0.3518], ["H", 0.5, 0.8333, 0.3518], ["H", 0.6667, 0.6667, 0.3518], ["H", 0.6667, 0.1667, 0.3518], ["H", 0.8333, 0.5, 0.3518], ["H", 0.0, 0.8333, 0.3518], ["H", 1.0, 0.3333, 0.3518], ["Ga", 0.0039, 0.5, 0.9996], ["Ga", 0.1666, 0.8359, 0.9985], ["Ga", 0.9955, 0.0028, 0.9973], ["Ga", 0.1699, 0.3371, 0.9992], ["Ga", 0.3361, 0.6745, 0.0003], ["Ga", 0.3299, 0.1632, 0.0008], ["Ga", 0.5002, 0.5021, 0.0073], ["Ga", 0.6659, 0.8321, 0.9992], ["Ga", 0.5024, 0.0046, 0.9978], ["Ga", 0.6696, 0.3388, 0.0008], ["Ga", 0.8353, 0.67, 0.0007], ["Ga", 0.8329, 0.1687, 0.9967], ["N", 0.1673, 0.6698, 0.014], ["N", 0.3343, 0.9988, 0.014], ["N", 0.1635, 0.1679, 0.0134], ["N", 0.334, 0.5046, 0.0144], ["N", 0.5032, 0.8387, 0.0138], ["N", 0.4984, 0.3334, 0.0142], ["N", 0.668, 0.6674, 0.0151], ["N", 0.8313, 0.0016, 0.0128], ["N", 0.6687, 0.1704, 0.0138], ["N", 0.8381, 0.5036, 0.0141], ["N", 0.0019, 0.8405, 0.0132], ["N", 0.0012, 0.3324, 0.0131], ["Ga", 0.1664, 0.6675, 0.0567], ["Ga", 0.3337, 0.9987, 0.0566], ["Ga", 0.1651, 0.1662, 0.0564], ["Ga", 0.3313, 0.5005, 0.0578], ["Ga", 0.5008, 0.835, 0.0565], ["Ga", 0.4998, 0.3315, 0.0578], ["Ga", 0.6687, 0.6688, 0.058], ["Ga", 0.8337, 0.0011, 0.056], ["Ga", 0.6671, 0.166, 0.0564], ["Ga", 0.8346, 0.5006, 0.0569], ["Ga", 0.0014, 0.8357, 0.0563], ["Ga", 0.9992, 0.3324, 0.0563], ["N", 0.0, 0.5, 0.0711], ["N", 0.1667, 0.8333, 0.0711], ["N", 0.0, 0.0, 0.0711], ["N", 0.1667, 0.3333, 0.0711], ["N", 0.3333, 0.6667, 0.0711], ["N", 0.3333, 0.1667, 0.0711], ["N", 0.5, 0.5, 0.0711], ["N", 0.6667, 0.8333, 0.0711], ["N", 0.5, 0.0, 0.0711], ["N", 0.6667, 0.3333, 0.0711], ["N", 0.8333, 0.6667, 0.0711], ["N", 0.8333, 0.1667, 0.0711], ["Ga", 0.0, 0.5, 0.1141], ["Ga", 0.1667, 0.8333, 0.1141], ["Ga", 0.0, 0.0, 0.1141], ["Ga", 0.1667, 0.3333, 0.1141], ["Ga", 0.3333, 0.6667, 0.1141], ["Ga", 0.3333, 0.1667, 0.1141], ["Ga", 0.5, 0.5, 0.1141], ["Ga", 0.6667, 0.8333, 0.1141], ["Ga", 0.5, 0.0, 0.1141], ["Ga", 0.6667, 0.3333, 0.1141], ["Ga", 0.8333, 0.6667, 0.1141], ["Ga", 0.8333, 0.1667, 0.1141], ["N", 0.1667, 0.6667, 0.1282], ["N", 0.3333, 1.0, 0.1282], ["N", 0.1667, 0.1667, 0.1282], ["N", 0.3333, 0.5, 0.1282], ["N", 0.5, 0.8333, 0.1282], ["N", 0.5, 0.3333, 0.1282], ["N", 0.6667, 0.6667, 0.1282], ["N", 0.8333, 1.0, 0.1282], ["N", 0.6667, 0.1667, 0.1282], ["N", 0.8333, 0.5, 0.1282], ["N", 0.0, 0.8333, 0.1282], ["N", 1.0, 0.3333, 0.1282], ["Ga", 0.1667, 0.6667, 0.1712], ["Ga", 0.3333, 1.0, 0.1712], ["Ga", 0.1667, 0.1667, 0.1712], ["Ga", 0.3333, 0.5, 0.1712], ["Ga", 0.5, 0.8333, 0.1712], ["Ga", 0.5, 0.3333, 0.1712], ["Ga", 0.6667, 0.6667, 0.1712], ["Ga", 0.8333, 1.0, 0.1712], ["Ga", 0.6667, 0.1667, 0.1712], ["Ga", 0.8333, 0.5, 0.1712], ["Ga", 0.0, 0.8333, 0.1712], ["Ga", 1.0, 0.3333, 0.1712], ["N", 0.0, 0.5, 0.1853], ["N", 0.1667, 0.8333, 0.1853], ["N", 0.0, 0.0, 0.1853], ["N", 0.1667, 0.3333, 0.1853], ["N", 0.3333, 0.6667, 0.1853], ["N", 0.3333, 0.1667, 0.1853], ["N", 0.5, 0.5, 0.1853], ["N", 0.6667, 0.8333, 0.1853], ["N", 0.5, 0.0, 0.1853], ["N", 0.6667, 0.3333, 0.1853], ["N", 0.8333, 0.6667, 0.1853], ["N", 0.8333, 0.1667, 0.1853], ["Ga", 0.0, 0.5, 0.2283], ["Ga", 0.1667, 0.8333, 0.2283], ["Ga", 0.0, 0.0, 0.2283], ["Ga", 0.1667, 0.3333, 0.2283], ["Ga", 0.3333, 0.6667, 0.2283], ["Ga", 0.3333, 0.1667, 0.2283], ["Ga", 0.5, 0.5, 0.2283], ["Ga", 0.6667, 0.8333, 0.2283], ["Ga", 0.5, 0.0, 0.2283], ["Ga", 0.6667, 0.3333, 0.2283], ["Ga", 0.8333, 0.6667, 0.2283], ["Ga", 0.8333, 0.1667, 0.2283], ["N", 0.1667, 0.6667, 0.2424], ["N", 0.3333, 1.0, 0.2424], ["N", 0.1667, 0.1667, 0.2424], ["N", 0.3333, 0.5, 0.2424], ["N", 0.5, 0.8333, 0.2424], ["N", 0.5, 0.3333, 0.2424], ["N", 0.6667, 0.6667, 0.2424], ["N", 0.8333, 1.0, 0.2424], ["N", 0.6667, 0.1667, 0.2424], ["N", 0.8333, 0.5, 0.2424], ["N", 0.0, 0.8333, 0.2424], ["N", 1.0, 0.3333, 0.2424], ["H", 0.3333, 1.0, 0.2648], ["H", 0.1667, 0.1667, 0.2648], ["H", 0.3333, 0.5, 0.2648], ["H", 0.5, 0.8333, 0.2648], ["H", 0.6667, 0.6667, 0.2648], ["H", 0.6667, 0.1667, 0.2648], ["H", 0.8333, 0.5, 0.2648], ["H", 0.0, 0.8333, 0.2648], ["H", 1.0, 0.3333, 0.2648], ["Ho", 0.8471, 0.2739, 0.6878], ["Ti", 0.8576, 0.3619, 0.7591], ["Ti", 0.8074, 0.4478, 0.8206], ["O", 0.8023, 0.116, 0.6556], ["Ho", 0.9425, 0.7069, 0.8634], ["O", 0.4845, 0.9909, 0.6574], ["Ti", 0.3489, 0.4725, 0.7392], ["Ho", 0.4371, 0.7342, 0.7998], ["Ho", 0.3779, 0.4076, 0.8105], ["Ti", 0.6494, 0.4873, 0.7541], ["O", 0.9805, 0.0259, 0.9558], ["O", 0.545, 0.6308, 0.8172], ["O", 0.9556, 0.162, 0.7024], ["O", 0.1706, 0.7815, 0.848], ["O", 0.1625, 0.9674, 0.7781], ["N", 0.278, 0.6187, 0.8422], ["Ho", 0.4958, 0.2845, 0.6869], ["O", 0.2411, 0.5334, 0.7164], ["O", 0.97, 0.4978, 0.8467], ["O", 0.6564, 0.8014, 0.9599], ["O", 0.1305, 0.6455, 0.9018], ["O", 0.3424, 0.6802, 0.6581], ["O", 0.4237, 0.1129, 0.7201], ["N", 0.6284, 0.8821, 0.7692], ["Ti", 0.0939, 0.3427, 0.7874], ["O", 0.6353, 0.9147, 0.7069], ["Ho", 0.3246, 0.9739, 0.8111], ["O", 0.3765, 0.6563, 0.8995], ["Ho", 0.1744, 0.1829, 0.9341], ["O", 0.8424, 0.8764, 0.7216], ["O", 0.0295, 0.507, 0.9593], ["O", 0.0973, 0.7428, 0.7211], ["O", 0.204, 0.3606, 0.9587], ["Ho", 0.7781, 0.5453, 0.6743], ["Ho", 0.405, 0.5292, 0.6782], ["O", 0.8071, 0.0503, 0.8451], ["Ho", 0.5182, 0.8353, 0.9318], ["O", 0.8984, 0.66, 0.8156], ["Ho", 0.1495, 0.627, 0.6846], ["O", 0.4112, 0.3951, 0.8588], ["O", 0.3463, 0.6818, 0.9601], ["Ho", 0.5079, 0.6207, 0.8669], ["N", 0.5109, 0.0189, 0.9556], ["Ho", 0.3015, 0.1664, 0.7514], ["O", 0.9654, 0.4828, 0.6603], ["O", 0.7494, 0.2524, 0.8341], ["O", 0.4994, 0.0596, 0.7812], ["Ho", 0.2503, 0.9489, 0.6913], ["O", 0.3072, 0.1416, 0.9616], ["O", 0.7574, 0.7673, 0.858], ["Ho", 0.616, 0.4066, 0.8897], ["Ho", 0.7784, 0.7645, 0.809], ["Ho", 0.5715, 0.066, 0.867], ["N", 0.3404, 0.3351, 0.7122], ["Ho", 0.3223, 0.9952, 0.9318], ["O", 0.7471, 0.6791, 0.7617], ["Ho", 0.8964, 0.0837, 0.7454], ["O", 0.8386, 0.7377, 0.6549], ["O", 0.1555, 0.7947, 0.6573], ["N", 0.0001, 0.1672, 0.8968], ["N", 0.0343, 0.9881, 0.8407], ["O", 0.4622, 0.3942, 0.7667], ["Ho", 0.1579, 0.6147, 0.7518], ["O", 0.6848, 0.3163, 0.6607], ["Ho", 0.2042, 0.525, 0.9329], ["Ho", 0.6863, 0.0696, 0.8038], ["O", 0.8252, 0.5766, 0.9016], ["Ho", 0.2618, 0.1672, 0.8599], ["O", 0.301, 0.1458, 0.9042], ["Ti", 0.6666, 0.1941, 0.9428], ["O", 0.4148, 0.1033, 0.8511], ["O", 0.9206, 0.9523, 0.7822], ["N", 0.1168, 0.2751, 0.8224], ["Ti", 0.0852, 0.0724, 0.8042], ["O", 0.5733, 0.5638, 0.9063], ["N", 0.8189, 0.1736, 0.9545], ["O", 0.6964, 0.468, 0.8462], ["O", 0.9576, 0.8677, 0.8975], ["O", 0.6424, 0.2208, 0.9034], ["N", 0.2798, 0.5039, 0.7777], ["Ti", 0.6569, 0.7838, 0.7383], ["O", 0.9618, 0.4536, 0.7263], ["Ti", 0.8838, 0.9583, 0.8713], ["O", 0.0212, 0.0256, 0.6548], ["Ti", 0.1322, 0.6216, 0.8228], ["O", 0.2468, 0.7523, 0.7908], ["Ho", 0.8214, 0.9339, 0.6756], ["O", 0.6794, 0.4518, 0.7166], ["N", 0.5145, 0.6203, 0.7248], ["Ho", 0.9531, 0.2699, 0.8541], ["O", 0.4044, 0.9049, 0.8956], ["O", 0.1588, 0.8308, 0.9576], ["O", 0.7455, 0.1921, 0.7321], ["O", 0.3155, 0.1404, 0.6601], ["O", 0.1354, 0.0234, 0.7188], ["Ho", 0.9847, 0.6451, 0.9362], ["Ho", 0.9986, 0.8419, 0.7464], ["O", 0.2932, 0.1765, 0.8082], ["Ti", 0.4946, 0.8558, 0.6764], ["N", 0.555, 0.481, 0.6585], ["Ho", 0.1489, 0.1917, 0.6849], ["O", 0.2009, 0.3719, 0.6573], ["O", 0.5032, 0.9141, 0.8304], ["O", 0.6144, 0.8047, 0.6548], ["N", 0.0129, 0.4762, 0.7879], ["O", 0.8366, 0.6737, 0.9611], ["N", 0.7354, 0.4124, 0.7781], ["N", 0.7301, 0.9288, 0.9052], ["O", 0.667, 0.3399, 0.9605], ["Ho", 0.5362, 0.0102, 0.7374], ["O", 0.882, 0.2148, 0.7795], ["Ho", 0.758, 0.7368, 0.9243], ["Ti", 0.2777, 0.731, 0.8764], ["Ti", 0.8697, 0.0707, 0.9283], ["O", 0.1174, 0.2113, 0.7634], ["O", 0.3666, 0.8368, 0.7064]]}, "definitions": "The barrier for holes is the channel's valence edge less the insulator's, and that for electrons is the insulator's conduction edge less the channel's. By our own rule, the glass's valence edge passes over one filled level for every 20 anions, which in oxides usually puts it 0.2 to 0.7 eV under the highest, and with nitrogen can put it further. Its conduction edge passes over up to as many empty levels that are spread over fewer than ten atoms.", "run_times": ["r²SCAN and HSE06 on the channel's crystal in our DFT code (4 atoms): 11 s on 16 vCPUs (Intel Xeon).", "melt, quench and vibrations of the glass with PET-MAD, 6 runs (100 atoms): 1,833 to 1,997 s each on 4 vCPUs (AMD EPYC).", "r²SCAN relaxation of the glass in our DFT code, 6 runs (100 atoms): 248 to 917 s each on 16 vCPUs (AMD EPYC, Intel Xeon).", "levels of the glass in our DFT code, once with HSE06 and twice with dielectric-dependent PBE0, 6 runs (100 atoms): 270 to 608 s each on 16 vCPUs (AMD EPYC, Intel Xeon).", "melt and quench of the insulator on the channel with PET-MAD, 10 runs (284 atoms): 1,240 to 1,895 s each on 16 vCPUs (AMD EPYC).", "r²SCAN relaxation of the stack in our DFT code, 10 runs (374 atoms): 400 to 1,281 s each on 16 vCPUs (AMD EPYC, Intel Xeon)."]}